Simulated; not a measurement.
{"formula": "Pb3S2Cl2", "space_group": "C2/m", "property": "refractive index and optical absorption", "method": {"name": "r²SCAN+rVV10 by independent particles, moved to HSE06's gap, without excitons, local fields, phonons or spin–orbit coupling", "program": "dft", "known_error": "In our tests on 54 crystals with direct gaps over 1.2 eV, it missed the refractive index measured below the gap by 3% on average, while Abbe numbers were about a quarter too high, and absorption near the edge was often only half the measured."}, "notes": ["Local fields would lower the index and the absorption most for light polarised perpendicular to its layers. In our tests on four layered semiconductors, that index less the one within the layers was 0.2 to 0.6 too high, so a large birefringence may be half the real one, and a small one many times too small or of the wrong sign. If p, d or f levels of Pb form a band edge, spin–orbit coupling mixes them, which can brighten a weak or forbidden transition, though not one that parity forbids, and can shrink the spread between polarisations.", "The onsets share the error of HSE06's gap. In our tests on ten halides of Tl or Pb, HSE06 without spin–orbit coupling missed the measured gap by 0.3 eV on average, either way.", "In our tests on five halides of Tl or Pb, HSE06's gap with the coupling was 0.4 to 1.0 eV narrower than the measured one.", "Coordinates of k are in the reciprocal axes of the conventional cell.", "The remaining notes are on the crystal's structure and ground state.", "Without spin–orbit coupling, the gap in r²SCAN+rVV10 of a compound of Pb, Bi or Po can be far wider than the real one, as it is in PbTe and Bi₂Te₃.", "With spin–orbit coupling a gap in r²SCAN+rVV10 is usually too narrow, so it needn't be nearer the real one than the gap without."], "caution": "Some of these results are doubtful; see the notes after them.", "structure": {"cell": {"a": 13.223, "b": 4.172, "c": 8.412, "beta": 107.97}, "sites": [["Pb", "2a", 0, 0, 0], ["Pb", "4i", 0.2209, 0, 0.6888], ["S", "4i", 0.1486, 0, 0.3351], ["Cl", "4i", 0.3695, 0, 0.0739]], "relaxed_in": "r²SCAN+rVV10", "starting_structure": "a calculated one from the Alexandria database"}, "values": {"refractive_index_at_long_wavelengths": 2.41, "electronic_permittivity": 5.83, "refractive_index_at_589_nm": 2.61, "refractive_index_at_589_nm_by_polarisation": {"at 12° from a": 2.41, "along b": 2.56, "at 30° from c": 2.83}, "birefringence_at_long_wavelengths": 0.303, "birefringence_at_589_nm": 0.423, "abbe_number": null, "onset_of_direct_absorption_at_1_per_μm_eV": 2.74, "onset_above_band_gap_eV": 0.46, "onset_of_direct_absorption_at_10_per_μm_eV": 3.33, "direct_absorption_at_589_nm_per_μm": 0, "efficiency_of_an_ideal_solar_cell_0.5_μm_thick_by_direct_absorption_percent": 7.9}, "ground_state": {"method": "r²SCAN+rVV10", "program": "dft", "energy_above_hull_meV_per_atom": 86, "magnetic_order": "none"}, "notes_on_the_results": {"notes": ["Every transition is moved up by 0.46 eV, which makes the least direct gap 2.28 eV, as in HSE06. That is also its band gap.", "The transition across r²SCAN+rVV10's least direct gap, at the zone-boundary point k = (1, 0, 0), is forbidden or nearly so: its Kane energy 2|p|²/m is under 0.01 eV. The first transition at that point whose mean Kane energy is 1 eV or more lies 0.36 eV higher.", "Direct absorption that is under 1 per μm, but can still matter in a thick piece, begins at the least direct gap of 2.28 eV.", "Some polarisation reaches 1 per μm at 2.63 eV, and at 2.93 eV all of them do, a spread of 0.30 eV. The first polarisation lies at 33° from a and the last along b, 90° apart.", "Up to 9 eV, the mean ε₂, smoothed by 0.1 eV, has a peak of 10 at 5.4 eV.", "The mean index rises by 0.1891 from 656 to 486 nm, for an Abbe number of 8.5, which doesn't count, since the crystal absorbs at or near those wavelengths.", "Sunlight (AM1.5G) offers 9.3 mA/cm² above the band gap of 2.28 eV, of which a film 500 nm thick on a mirror, with no reflection at its front, absorbs 4.4. With only the radiative loss of a perfect absorber with that gap, a film's efficiency would be 7.9%.", "Spin–orbit coupling, which is left out, narrows the least direct gap by 0.29 eV, and may move the onsets by as much. The absorption at 589 nm could then be much stronger. A solar cell's efficiency could be far from this one."]}, "run_times": {"this_property": ["HSE06 single point with band energies (7 atoms, 60 k-points, bands at 4 k-points): 15 s on 16 vCPUs (Intel Xeon).", "r²SCAN+rVV10 single point with independent-particle optics (7 atoms, 100 k-points, 73 bands, k·p interpolation between the k-points): 66 s on 4 vCPUs (Intel Xeon).", "r²SCAN+rVV10 single point with independent-particle optics (7 atoms, 100 k-points, 1 k-point for the optics, 15 empty bands): 34 s on 4 vCPUs (Intel Xeon).", "Together these used 11 vCPU-minutes."]}}